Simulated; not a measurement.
{"formula": "Zr2ZnSi", "space_group": "Amm2", "property": "orbital make-up of the electronic states", "method": {"name": "r²SCAN, with Löwdin's projections of the states", "program": "our DFT code", "known_error": "In our tests on 61 crystals, our DFT code and VASP agreed within 0.05 eV on a centre and 1 point on a share nine times in ten, but another choice of orbitals often changes a share by 10 to 60% of itself, and typically moves a centre by 0.1 eV, or by 0.3 for an early metal's d and 0.7 for a metal's p."}, "notes": ["Our DFT code projects the states on free atoms' orbitals, made orthogonal by Löwdin's method, and our own script averages over energy, so counts and shares are approximate.", "A shell's centre is the mean energy of the middle 80% of its filled states, over all its element's atoms, and its marks are the means around their 10% and 90% points. Its count includes its share of the bonds, so a formally empty shell has one too.", "In our tests against measurement (in arXiv:1505.05245 and arXiv:2007.11150), r²SCAN put the d states of Zn and Cd 1.6 to 3.2 eV too high.", "Energies are from the Fermi level, and states are counted down to −17 eV. A shell may have gaps between its marks, so its centre is a mean and needn't be a level. Weight in a distant band can pull a mark far out, and the centre too.", "Densities of states are of both spins, and are converged to about 5%, except beside narrow peaks and in dips. Those at the Fermi level are averaged over about 0.1 eV, so beside a steep edge they take in its tail.", "The rest of the states lies in shells that aren't named, such as most elements' outer s, or in no orbital, as between the atoms. Most metals' empty p shells aren't projected on, so their neighbours' counts and shares take in part of that weight."], "structure": {"cell": {"a": 3.777, "b": 3.843, "c": 10.136}, "sites": [["Zr", "2a", 0, 0, 0], ["Zr", "2b", 0.5, 0, 0.2916], ["Zn", "2a", 0, 0, 0.7215], ["Si", "2b", 0.5, 0, 0.5689]], "relaxed_in": "r²SCAN", "starting_structure": "a calculated one from the Alexandria database"}, "values": {"filled_shells": {"Zr 4d": {"electrons_per_atom": 3.2, "centre_eV": -1.65, "lower_mark_eV": -5.3, "upper_mark_eV": -0.3}, "Zn 3d": {"electrons_per_atom": 9.9, "centre_eV": -7.34, "lower_mark_eV": -7.5, "upper_mark_eV": -7.1}, "Si 3p": {"electrons_per_atom": 3.3, "centre_eV": -2.82, "lower_mark_eV": -5.7, "upper_mark_eV": -1.2}}, "states_at_the_fermi_level_per_eV_per_atom": 0.56, "mean_states_per_eV_per_atom_in_ranges_from_the_fermi_level": {"−1.5 to 0 eV": 0.8, "−0.3 to 0 eV": 0.57, "0 to 0.3 eV": 0.58, "0 to 1.5 eV": 0.42}, "shares_at_the_fermi_level_percent": {"Zr 4d": 87, "Si 3p": 2, "Zn 3d": 1, "the rest": 10}, "states_at_the_fermi_level_per_eV_per_atom_of_its_element": {"Zr 4d": 0.97, "Zn 3d": 0.026, "Si 3p": 0.056}}, "ground_state": {"method": "r²SCAN", "program": "our DFT code", "energy_above_hull_meV_per_atom": 41, "magnetic_order": "none"}, "notes_on_the_results": {"notes": ["Within 1.5 eV of the Fermi level the density of states, per eV and atom and averaged over about 0.1 eV, is highest (1.25) at −0.70 eV. It stays above half of that from −1.23 to −0.28 eV. Within 1.5 eV of the Fermi level it is lowest (0.25) at +1.10 eV."]}, "run_times": {"this_property": ["Our DFT code, r²SCAN single point with density of states (4 atoms, 10×10×10 k-mesh, 5,508-point k-mesh for the density of states): 26 s on 16 vCPUs (Intel Xeon)."]}}